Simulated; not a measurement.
{"formula": "MgVAsO6", "space_group": "P-31c", "property": "lattice thermal conductivity", "of": {"temperature_K": 300}, "method": {"name": "harmonic phonons by finite displacements in r²SCAN", "program": "Our DFT code for the forces and phonopy 4.13 for the interpolation, with our own scripts for the force constants and sums", "known_error": "In our tests of r²SCAN, 11 of 136 crystals with a measured structure had an imaginary mode, and in 7 crystals whose lowest mode was at 20i to 73i cm⁻¹, VASP's lay within 9 cm⁻¹ of it."}, "notes": ["The remaining notes are on the crystal's structure and ground state.", "The gap in r²SCAN is typically 20 to 30% too narrow, by our tests."], "caution": "Some of these results are doubtful; see the notes after them.", "values": {"conductivity_W_per_m_K": null}, "structure": {"cell": {"a": 4.832, "c": 9.005}, "sites": [["Mg", "2b", 0, 0, 0], ["V", "2c", "1/3", "2/3", 0.25], ["As", "2d", "2/3", "1/3", 0.25], ["O", "12i", 0.0072, 0.3657, 0.6378]], "relaxed_in": "r²SCAN", "starting_structure": "a calculated one from the Alexandria database"}, "ground_state": {"method": "r²SCAN", "program": "our DFT code", "energy_above_hull_meV_per_atom": 82, "magnetic_order": "none"}, "notes_on_the_results": {"notes": ["No conductivity was calculated, since the Boltzmann equation needs every phonon to be real.", "There are imaginary modes at 1 of the 4 wavevectors that were calculated. The lowest calculated mode is 85i cm⁻¹ at Γ. It has 51% of its kinetic energy on V and 42% on As, and moves the atoms mostly along c. V moves furthest. So the crystal would distort at 0 K, unless zero-point motion prevents it. Heat can make such a structure stable, which harmonic phonons can't show."]}, "run_times": {"this_property": ["Our DFT code, r²SCAN single point (18 atoms, 192 k-points): 16 s on 4 vCPUs (Intel Xeon).", "Our DFT code, r²SCAN single point, 47 runs: from 11 s (18 atoms, 192 k-points) to 78 s (36 atoms, 96 k-points) on 16 vCPUs (Intel Xeon), summing to 26 min.", "Our DFT code, r²SCAN DFPT permittivity and Born charges with their ground state (18 atoms, 108 k-points, further k-points of its own for the field's response): 16 s on 16 vCPUs (Intel Xeon).", "phonopy, phonon spectrum and thermal properties from given force constants (18 atoms): 6 s on 4 vCPUs (AMD EPYC).", "phonopy, phonon density of states from given force constants (18 atoms): 4 s on 4 vCPUs (AMD EPYC).", "Together these used 7.1 vCPU-hours."]}}